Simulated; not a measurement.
{"formula": "Cd6GeO8", "space_group": "Fm-3m", "property": "effective masses", "method": {"name": "r²SCAN without spin–orbit coupling or phonons, as the bare bands' conductivity masses, averaged over each edge's carriers at 300 K", "program": "The DFT code and BoltzTraP2 26.3.1"}, "notes": ["The distance to the next band is the least at one k-point, among the states within 0.1 eV of the edge.", "The remaining notes are on the crystal's structure and ground state.", "The gap of an oxide of Zn, Cd, In or tetravalent Sn in r²SCAN is often half the real one."], "caution": "Some of these results are doubtful; see the notes after them.", "values": {"electron_mass_mₑ": 0.2, "electron_density_of_states_mass_mₑ": 0.2, "effective_density_of_conduction_states_at_300_K_per_cm3": 2.2e+18, "conduction_bottom_at": "Γ", "distance_to_the_next_conduction_band_eV": 4.3, "hole_mass_mₑ": 1.0, "hole_density_of_states_mass_mₑ": 3.1, "effective_density_of_valence_states_at_300_K_per_cm3": 1.4e+20, "valence_top_at": "Γ", "distance_to_the_next_valence_band_eV": 0.0}, "structure": {"cell": {"a": 9.263}, "sites": [["Cd", "24d", 0, 0.25, 0.25], ["Ge", "4a", 0, 0, 0], ["O", "8c", 0.25, 0.25, 0.25], ["O", "24e", 0.2092, 0, 0]], "relaxed_in": "r²SCAN", "starting_structure": "a calculated one from the Alexandria database"}, "ground_state": {"method": "r²SCAN", "program": "dft", "energy_above_hull_meV_per_atom": 22, "magnetic_order": "none"}, "notes_on_the_results": {"notes": ["Three bands meet at the valence top, to within 5 meV.", "The gap of these bands, 0.53 eV, is well under HSE06's with spin–orbit coupling, 1.41, so a light band's mass is probably too light."], "on_the_method": {"known_error": "These bands' gap is far from HSE06's, which our tests don't cover, and a light band's mass can then be off by a factor of two or more."}}, "run_times": {"this_property": ["r²SCAN single point with band energies, 2 runs (15 atoms, 5×5×5 k-mesh): 6 s (bands at 20 k-points) and 7 s (bands at 36 k-points) on 4 vCPUs (AMD EPYC).", "r²SCAN single point with band energies, 4 runs (15 atoms, 5×5×5 k-mesh): from 5 s (bands at 107 k-points) to 13 s (bands at 129 k-points) on 16 vCPUs, summing to 40 s.", "BoltzTraP2, band interpolation and Boltzmann transport (15 atoms, 7 bands, 264 irreducible k-points): 11 s on 4 vCPUs (AMD EPYC).", "Together these used 12 vCPU-minutes."]}}